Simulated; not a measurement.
{"formula": "LaMgAl", "space_group": "P6_3mc", "property": "orbital make-up of the electronic states", "method": {"name": "r²SCAN, with Löwdin's projections of the states", "program": "our DFT code", "known_error": "In our tests on 61 crystals, our DFT code and VASP agreed within 0.05 eV on a centre and 1 point on a share nine times in ten, but another choice of orbitals often changes a share by 10 to 60% of itself, and typically moves a centre by 0.1 eV, or by 0.3 for an early metal's d and 0.7 for a metal's p."}, "notes": ["Our DFT code projects the states on free atoms' orbitals, made orthogonal by Löwdin's method, and our own script averages over energy, so counts and shares are approximate.", "A shell's centre is the mean energy of the middle 80% of its filled states, over all its element's atoms, and its marks are the means around their 10% and 90% points. Its count includes its share of the bonds, so a formally empty shell has one too.", "Energies are from the Fermi level, and states are counted down to −12 eV, or −17 for La 5d and Al 3p. A shell may have gaps between its marks, so its centre is a mean and needn't be a level. Weight in a distant band can pull a mark far out, and the centre too.", "Densities of states are of both spins, and are converged to about 5%, except beside narrow peaks and in dips. Those at the Fermi level are averaged over about 0.1 eV, so beside a steep edge they take in its tail.", "The rest of the states lies in shells that aren't named, such as most elements' outer s, or in no orbital, as between the atoms. Most metals' empty p shells aren't projected on, so their neighbours' counts and shares take in part of that weight.", "The d shell of La is wide enough to take in part of the neighbours' states, so its weight in the filled states and at the Fermi level can be too high.", "The f shell of La is empty in the free atom, so its count is mixed in from other states, and its weight in the filled states and at the Fermi level depends much on the projection."], "structure": {"cell": {"a": 4.923, "c": 7.774}, "sites": [["La", "2a", 0, 0, 0], ["Mg", "2b", "1/3", "2/3", 0.2229], ["Al", "2b", "1/3", "2/3", 0.786]], "relaxed_in": "r²SCAN", "starting_structure": "a calculated one from the Alexandria database"}, "values": {"filled_shells": {"La 5d": {"electrons_per_atom": 2.4, "centre_eV": -1.39, "lower_mark_eV": -4.2, "upper_mark_eV": -0.2}, "La 4f": {"electrons_per_atom": 0.1, "centre_eV": -0.8, "lower_mark_eV": -2.7, "upper_mark_eV": -0.2}, "Al 3p": {"electrons_per_atom": 2.8, "centre_eV": -1.12, "lower_mark_eV": -2.9, "upper_mark_eV": -0.2}}, "states_at_the_fermi_level_per_eV_per_atom": 0.19, "mean_states_per_eV_per_atom_in_ranges_from_the_fermi_level": {"−1.5 to 0 eV": 0.89, "−0.3 to 0 eV": 1.02, "0 to 0.3 eV": 0.22, "0 to 1.5 eV": 0.5}, "shares_at_the_fermi_level_percent": {"La 5d": 50, "Al 3p": 38, "La 4f": 3, "the rest": 10}, "states_at_the_fermi_level_per_eV_per_atom_of_its_element": {"La 5d": 0.28, "La 4f": 0.018, "Al 3p": 0.21}}, "ground_state": {"method": "r²SCAN", "program": "our DFT code", "energy_above_hull_meV_per_atom": 48, "magnetic_order": "none"}, "notes_on_the_results": {"notes": ["Within 1.5 eV of the Fermi level the density of states, per eV and atom and averaged over about 0.1 eV, is highest (1.78) at −0.30 eV. It stays above half of that from −0.53 to −0.12 eV. Within 1.5 eV of the Fermi level it is lowest (0.16) at +0.05 eV.", "The remaining notes are on the crystal's structure and ground state.", "Another structure of this formula, one built by analogy with a form of YMgAl, in space group P-62m, lies 39 meV per atom below the crystal."]}, "run_times": {"this_property": ["Our DFT code, r²SCAN single point with density of states (6 atoms, 320 k-points, 2,304-point k-mesh for the density of states): 38 s on 4 vCPUs (Intel Xeon)."]}}